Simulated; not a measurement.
{"formula": "Hf4InSnB2", "space_group": "P-6m2", "property": "optical response and colour of a metal", "method": {"name": "r²SCAN", "program": "dft", "known_error": "In our tests on 21 metals, its reflectance near 633 nm missed the measured one by 4 percentage points in the median, but by 19 to 28 in copper, TiN and AuAl₂, and in an earlier test by 38 in VN."}, "notes": ["The spectrum is that of independent particles, without local fields or spin–orbit coupling. The free electrons' damping isn't calculated, but taken as 0.1 eV. The transitions between bands are smeared by 0.1 eV, and their lifetimes, which would smooth peaks and dips, are left out.", "A reflectance is a flat surface's at normal incidence, and the colour is that of its mirror reflection in daylight. They and ε are means over polarisations. The film is free-standing and has that mean ε, and the sunlight is AM1.5G. The sphere is far smaller than the wavelength, and a value for a range is a mean over photon energy.", "The lowest plasmon is taken as the first energy at which ε₁ rises through zero with an ε₂ under 2, or under 5 if that zero is sharp. The strongest peak of energy loss can lie far higher. Over 8 eV ε₁ often grazes zero, so the plasmon can be many eV wide, and another zero could have counted. Its energy hasn't been tested against measurement."], "values": {"unscreened_plasma_energy_of_free_electrons_eV": 4.15, "least_unscreened_plasma_energy_over_polarisations_eV": 1.48, "polarisation_of_plasmon_and_onset": "across c", "lowest_plasmon_eV": 16.05, "interband_onset_eV": null, "reflectance_percent": {"450 nm": 43, "550 nm": 45, "633 nm": 49, "650 nm": 50}, "permittivity_at_633_nm": {"ε1": 1.5, "ε2": 14}, "interband_ε2": {"0.5 eV": 32, "0.75 eV": 39, "1 eV": 24, "1.25 eV": 24, "1.5 eV": 22, "2 eV": 13, "3 eV": 13, "5 eV": 9.4}, "colour_CIELAB": {"L*": 73, "a*": 2, "b*": 2, "C*": 3}, "sunlight_absorbed_by_an_opaque_piece_percent": 47, "daylight_through_a_10_nm_film_percent": 32, "width_of_hyperbolic_range_eV": 0.0, "absorption_of_a_small_sphere_in_water_um2_per_um3": {"400 to 700 nm": 16, "700 to 1350 nm": 5.9}, "mean_interband_ε2_from_800_to_2500_nm": 29}, "structure": {"cell": {"a": 3.423, "c": 14.832}, "sites": [["Hf", "2g", 0, 0, 0.3386], ["Hf", "2h", "1/3", "2/3", 0.1687], ["In", "1a", 0, 0, 0], ["Sn", "1d", "1/3", "2/3", 0.5], ["B", "2i", "2/3", "1/3", 0.2537]], "relaxed_in": "r²SCAN", "starting_structure": "a calculated one from the Open Quantum Materials Database"}, "ground_state": {"method": "r²SCAN", "program": "dft", "energy_above_hull_meV_per_atom": 69, "magnetic_order": "none"}, "notes_on_the_results": {"notes": ["The free electrons' plasma energy is 4.15 eV (5.0 across c and 1.5 along c). The plasmon is given for light polarised across c, where the crystal conducts best. That polarisation's ε₁ first rises through zero at 2.19 eV, but with an ε₂ of 13 that is too damped to count as a plasmon. The lowest zero that is sharp, or has little loss, is the plasmon at 16.05 eV.", "Up to 8 eV, the mean ε₂ of the transitions between bands has a local peak of 40 at 0.7 eV. For light polarised across c, the ε₂ of the transitions between bands is already over 1 at 0.3 eV, the lowest energy that is looked at, so no onset is given. A clear window, in which it stays under 1 just above the plasmon, is looked for only where the plasmon lies under 5 eV.", "At 633 nm, by axis, ε is −3.2 + 14i across c and 11 + 13i along c. Depending on the polarisation, it reflects 53% across c and 41% along c, a contrast of 12 points.", "The absorption of a small sphere of it in water has no strong, clear peak between 0.5 and 5 eV, but rises to 55 μm² per μm³ by 5 eV. The sphere's plasmon needs ε₁ near −3.5 and a small ε₂.", "From 0.3 eV, the lowest energy that is looked at, to 2.19 eV, ε₁ is negative for one polarisation and positive for another, and that is the widest of several such stretches. But to count as hyperbolic it has to be larger in size than ε₂ in both, and no such range is 0.05 eV wide. Within that stretch it comes nearest at 0.44 eV, where ε is −75 + 48i across c and 33 + 39i along c."]}, "run_times": {"this_property": ["r²SCAN single point with independent-particle optics (8 atoms, 507 k-points, 135 bands, k·p interpolation between the k-points): 97 s on 4 vCPUs (AMD EPYC)."]}}